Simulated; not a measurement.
{"formula": "K2AgIn3F12", "space_group": "R-3m", "property": "effective masses", "method": {"name": "r²SCAN without spin–orbit coupling or phonons, as the bare bands' conductivity masses, averaged over each edge's carriers at 300 K", "program": "The DFT code and BoltzTraP2 26.3.1", "known_error": "We have no test on bands as narrow as its holes', whose masses depend strongly on the functional, and whose real carriers often hop as small polarons, while in our tests the electrons' masses of 12 semiconductors were 8% off HSE06's."}, "notes": ["A carrier's mass is the harmonic mean over directions.", "The distance to the next band is the least at one k-point, among the states within 0.1 eV of the edge.", "A density-of-states mass gives the effective density of states at 300 K, and can lie under the conductivity mass where a band isn't parabolic.", "Spin–orbit coupling on its heavy atoms can change the masses markedly.", "Spin–orbit coupling splits a degenerate valence top, and can make the holes' density-of-states mass lighter.", "Values are capped at 50 mₑ. A heavier mass is only rough, and the interpolation's noise can make it far too light.", "The remaining notes are on the crystal's structure and ground state.", "r²SCAN puts Cu's and Ag's filled d levels too high, so such a compound's gap is typically 1 to 2 eV too narrow, and can close."], "structure": {"cell": {"a": 7.941, "c": 17.181}, "sites": [["K", "6c", 0, 0, 0.3723], ["Ag", "3a", 0, 0, 0], ["In", "9d", 0.5, 0, 0.5], ["F", "18h", 0.1306, 0.8694, 0.157], ["F", "18h", 0.1554, 0.8446, 0.716]], "relaxed_in": "r²SCAN", "starting_structure": "a calculated one from the Alexandria database"}, "values": {"electron_mass_mₑ": 0.61, "electron_masses_by_direction_mₑ": {"in the ab plane": 0.59, "along c": 0.63}, "electron_density_of_states_mass_mₑ": 0.6, "effective_density_of_conduction_states_at_300_K_per_cm3": 1.2e+19, "conduction_bottom_at": "Γ", "distance_to_the_next_conduction_band_eV": 3.06, "hole_mass_mₑ": "over 50", "hole_masses_by_direction_mₑ": {"in the ab plane": "over 50", "along c": "over 50"}, "hole_density_of_states_mass_mₑ": 33, "effective_density_of_valence_states_at_300_K_per_cm3": 4.7e+21, "valence_top_at": "Γ", "distance_to_the_next_valence_band_eV": 0.0}, "ground_state": {"method": "r²SCAN", "program": "dft", "energy_above_hull_meV_per_atom": 63, "magnetic_order": "none"}, "notes_on_the_results": {"notes": ["Holes, whose edge lies at Γ: 60 mₑ in the ab plane and 130 along c, with a harmonic mean of 73. Their density-of-states mass, with all bands and valleys, is 32.5 mₑ. Two bands meet at the edge, to within 5 meV."]}, "run_times": {"this_property": ["r²SCAN single point with band energies, 2 runs (18 atoms, 3×3×3 k-mesh): 11 s (bands at 31 k-points) and 14 s (bands at 26 k-points) on 4 vCPUs (Intel Xeon).", "r²SCAN single point with band energies, 3 runs (18 atoms, 3×3×3 k-mesh): from 8 s (bands at 53 k-points) to 34 s (bands at 320 k-points) on 16 vCPUs (Intel Xeon), summing to 57 s.", "BoltzTraP2, band interpolation and Boltzmann transport (18 atoms, 3 bands, 86 irreducible k-points): 2 s on 4 vCPUs (AMD EPYC).", "Together these used 17 vCPU-minutes."]}}